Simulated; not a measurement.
{"formula": "Tl2InPaS5", "space_group": "Cmc2_1", "property": "relaxed structure and formation energy", "method": {"name": "r²SCAN+rVV10", "program": "dft", "known_error": "On compounds of Pa to Cm in our tests, with or without rVV10, it missed over 50 measured formation enthalpies by 0.07 to 0.08 eV per atom and 147 volumes by 2.2% on average. Its competing phases and elements may have used any of our builds. Put on one zero, their energies agreed within 0.13 meV per atom in nine of ten, but about one magnetic run in fifty ended in another state."}, "notes": ["The values with spin–orbit coupling rest on a further run, with no atom moved. All the others leave it out. With Pa to Cm we haven't tested the coupling's effect on the formation energy against measurement, and it can differ much between functionals and between programs.", "The hull is built from a list of measured and predicted phases of these elements, in the same method. Most of those were relaxed by a learned potential and then loosely by DFT, which in a few left the potential's cell as it was.", "In our tests the cohesive energies of Th to Cm missed by up to 1 eV per atom.", "Without spin–orbit coupling, which lowers free atoms of Tl, Pb, Bi and Po, the cohesive energy is too high.", "A label such as Tl1 counts that element's sites, in the structure's order.", "The formation energy is relative to hcp Tl, fcc In, tetragonal Pa and orthorhombic S₈.", "Our list of phases has no other structure of this formula, so none was compared.", "Few compounds of Pa have been made, so a missing competing phase is likelier than usual.", "Protactinium has no stable isotope, so this crystal is radioactive.", "Without spin–orbit coupling, a narrow gap in r²SCAN+rVV10 of a compound of Sb, Te, Hg or Tl can be too wide as well as too narrow.", "With spin–orbit coupling a gap in r²SCAN+rVV10 is usually too narrow, so it needn't be nearer the real one than the gap without."], "caution": "Some of these results are doubtful; see the notes after them.", "values": {"formation_energy_eV_per_atom": -1.048, "energy_above_hull_meV_per_atom": 41, "cohesive_energy_eV_per_atom": 4.34, "band_gap_eV": 0.82, "gap_is_direct": false, "least_direct_gap_eV": 0.88, "density_g_per_cm3": 6.32, "volume_Å3_per_atom": 26.69, "magnetic_order": "none", "formation_energy_with_spin_orbit_eV_per_atom": -1.021, "band_gap_with_spin_orbit_eV": 0.61, "least_direct_gap_with_spin_orbit_eV": 0.72, "dimensions_of_bonding": 3, "is_polar": true, "nearest_neighbours_Å": {"In–S": 2.39, "Pa–S": 2.56, "Tl–S": 3.0}, "neighbours": {"Tl1": "8 S at 3.02 to 3.60 Å", "Tl2": "7 S at 3.00 to 3.49 Å [1 more S at 3.72 Å]", "In": "4 S (1 at 2.39, 2 at 2.51 and 1 at 2.57 Å) [InS₄, with angles of 101, 102, 106 and 121°]", "Pa": "6 S at 2.56 to 2.82 Å [PaS₆ octahedron, uneven bonds, angles 80 to 100°]", "S1": "2 In at 2.51 Å (106° apart), 1 Pa at 2.82 Å and 1 Tl at 3.48 Å", "S2 and S3": "2 Pa at 2.63 to 2.64 Å (99 to 100° apart) and 3 Tl at 3.26 to 3.60 Å", "S4": "1 Pa at 2.56 Å, 1 In at 2.57 Å and 4 Tl (2 at 3.42 and 2 at 3.49 Å)", "S5": "1 In at 2.39 Å and 4 Tl (2 at 3.00 and 2 at 3.02 Å)"}, "shortest_distances_of_other_pairs_Å": {"Tl–In": 3.81}, "lowest_mixture_of_other_formulas": [{"formula": "TlPaS3", "space_group": "R-3", "share_of_atoms": 0.556, "formation_energy_eV_per_atom": -1.388, "structure_is_from": "OQMD"}, {"formula": "TlInS2", "space_group": "P6_3/mmc", "share_of_atoms": 0.444, "formation_energy_eV_per_atom": -0.714, "structure_is_from": "the Materials Project"}], "energy_above_that_mixture_meV_per_atom": 41}, "structure": {"cell": {"a": 4.014, "b": 17.386, "c": 13.77}, "sites": [["Tl", "4a", 0, 0.1057, 0], ["Tl", "4a", 0, 0.134, 0.4036], ["In", "4a", 0, 0.4968, 0.2441], ["Pa", "4a", 0, 0.2128, 0.6898], ["S", "4a", 0, 0.053, 0.6539], ["S", "4a", 0, 0.286, 0.0665], ["S", "4a", 0, 0.3096, 0.3115], ["S", "4a", 0, 0.3601, 0.6968], ["S", "4a", 0, 0.494, 0.917]], "relaxed_in": "r²SCAN+rVV10", "before_relaxation": {"source": "a calculated one from the Alexandria database", "space_group": "Cmc2_1", "cell": {"a": 4.092, "b": 18.378, "c": 14.126}, "sites": [["Tl", "4a", 0, 0.0982, 0], ["Tl", "4a", 0, 0.1231, 0.3441], ["In", "4a", 0, 0.4387, 0.2354], ["Pa", "4a", 0, 0.2174, 0.6382], ["S", "4a", 0, 0.0634, 0.627], ["S", "4a", 0, 0.2814, 0.0201], ["S", "4a", 0, 0.2992, 0.265], ["S", "4a", 0, 0.3514, 0.6632], ["S", "4a", 0, 0.4986, 0.882]]}}, "notes_on_the_results": {"notes": ["DFT reaches this structure both by itself and after a learned potential has taken the relaxation's first steps. No distortion of lower symmetry was looked for, except any that an order of spins or orbitals brings, so the crystal may be unstable against one.", "The crystal's relaxation moved far from the starting structure.", "Through its 8 S, Tl1 shares faces with 2 Tl, edges with 4 Tl, 2 In and 3 Pa, and corners with 4 Tl, 2 In and 3 Pa. Through its 7 S, Tl2 shares faces with 2 Tl, edges with 4 Tl, 2 In and 3 Pa, and corners with 4 Tl and 2 Pa. Through its 4 S, In shares edges with 4 Tl, and corners with 2 Tl, 2 In (In–S–In 106°) and 3 Pa. Through its 6 S, Pa shares edges with 6 Tl and 2 Pa, and corners with 5 Tl and 3 In.", "No moments survive from a start with parallel spins.", "The band gap is indirect, from the zone-boundary point k = (0, 1, 0) to the zone-boundary point k = (0.5, 0.5, 0). The least direct gap lies at the zone-boundary point k = (0, 1, 0). Here k is in the reciprocal axes of the conventional cell.", "Spin–orbit coupling changes the gap by at most a third, and on average narrows the direct gaps by under a third of the least one, so the bands are taken not to be inverted by it."]}, "run_times": {"relaxation_and_ground_state": ["The learned potential PET-MAD, first guess at the structure, which DFT may not use (18 atoms): 15 s on 4 vCPUs (AMD EPYC).", "r²SCAN+rVV10 single point, 3 runs (18 atoms): from 24 s (24 k-points) to 44 s (20 k-points, spin-polarised) on 4 vCPUs (Intel Xeon), summing to 1.8 min.", "r²SCAN+rVV10 single point, 2 runs (18 atoms, 96 k-points): 13 to 19 s each on 16 vCPUs (Intel Xeon).", "r²SCAN+rVV10 relaxation, 4 runs (18 atoms): from 14 s (20 k-points, 6 steps) to 44 s (40 k-points, 13 steps) on 16 vCPUs (Intel Xeon), summing to 1.7 min.", "r²SCAN+rVV10 single point with band energies, 2 runs (18 atoms, 81 k-points): 25 s (bands at 9 k-points) and 31 s (bands at 69 k-points) on 16 vCPUs (Intel Xeon).", "r²SCAN+rVV10+SOC single point with band energies, 2 runs (18 atoms, 24 k-points): 41 s (bands at 11 k-points) and 41 s (with a search for the band edges over many further k-points) on 16 vCPUs (Intel Xeon).", "Together these used 81 vCPU-minutes."]}}